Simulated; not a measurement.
{"formula": "CsSnI3", "space_group": "Pnma", "property": "relaxed structure and ground state", "method": {"name": "PBE0", "program": "dft", "in_general": "The crystal is relaxed with density functional theory in a plane-wave PAW code, using PBE0, a hybrid functional with a quarter of exact exchange, with spin. DFT starts from a learned potential's guess (PET-MAD or PET-OMat) where that lies near the starting structure, and from the starting structure too where the guess goes far. A few collinear magnetic orders are tried wherever a moment survives, and the relaxation keeps the starting symmetry unless such an order lowers it. All this is at 0 K, for perfectly ordered crystals, without zero-point energy, spin–orbit coupling, a Hubbard U or long-range dispersion forces. Here r²SCAN relaxes each crystal first and searches its magnetic orders. PBE0 then relaxes it again on a coarser k-mesh, and its energy is corrected to the usual mesh by the change that r²SCAN shows between the two. In HSE06, where we tested it, that leaves an error of about 2 meV per atom in an insulator, and up to 20 in a metal. Where both functionals give a crystal no moments and a gap of over 0.15 eV, and r²SCAN shows that the coarser mesh displaces its structure, that is corrected in the same way.", "caveats": ["PBE0 is meant for wide gaps. In our tests, those that it put under 5 eV were 0.5 eV too wide on average, though ZnO's and AgCl's were a little too narrow.", "Spin–orbit coupling, which is left out, may narrow this gap. In our tests on 207 iodides, pooled over methods from PBE and r²SCAN to hybrids and G₀W₀, it took 0.2 eV off the gap in the median, and up to 0.5.", "Two forms have this group. This is the black perovskite, and the yellow form is calculated apart."]}, "structure": {"cell": {"a": 8.908, "b": 12.451, "c": 8.606}, "sites": [["Cs", "4c", 0.0629, 0.25, 0.5195], ["Sn", "4a", 0, 0, 0], ["I", "4c", -0.0053, 0.25, 0.067], ["I", "8d", 0.205, 0.5339, 0.2976]], "relaxed_in": "PBE0", "starting_structure": "a calculated one from the Materials Project", "before_relaxation": {"space_group": "Pnma", "cell": {"a": 8.678, "b": 12.624, "c": 8.73}, "sites": [["Cs", "4c", 0.005, 0.25, 0.4906], ["Sn", "4a", 0, 0, 0], ["I", "4c", 0.0004, 0.25, 0.0198], ["I", "8d", 0.2024, 0.5083, 0.2972]]}}, "values": {"volume_Å3_per_atom": 47.72, "density_g_per_cm3": 4.4, "formation_energy_eV_per_atom": -1.039, "band_gap_eV": 1.82, "least_direct_gap_eV": 1.82, "magnetic_order": "none"}, "notes_on_the_results": {"notes": ["Relaxed CsSnI₃: space group Pnma, 20 atoms in the primitive cell, 47.72 Å³ per atom, 4.40 g/cm³", "Neighbours: Cs has 8 I at 3.92 to 4.21 Å [1 more I at 4.75 Å]. Sn has 6 I (4 at 3.17 and 2 at 3.18 Å) [SnI₆ octahedron]. I1 has 2 Sn at 3.17 Å (159° apart) and 2 Cs at 3.92 and 3.94 Å. I2 has 2 Sn at 3.17 and 3.18 Å (154° apart) and 3 Cs (1 at 3.93, 1 at 4.15 and 1 at 4.21 Å).", "DFT ends in this structure both from the starting structure and from a learned potential's guess. Those two relaxations were in r²SCAN, from whose result PBE0 went on.", "Formation energy: −1.039 eV per atom, from bcc Cs (space group Im-3m), grey Sn (space group Fd-3m) and solid I₂ (space group Cmce).", "Magnetism: no moments.", "r²SCAN had relaxed the crystal to 47.28 Å³ per atom.", "Band gap (PBE0): 1.82 eV, direct, at Γ. Spin–orbit coupling, which is left out, may narrow this gap. In our tests on 207 iodides, pooled over methods from PBE and r²SCAN to hybrids and G₀W₀, it took 0.2 eV off the gap in the median, and up to 0.5. On this structure r²SCAN's gap is 0.97 eV, and direct. PBE0 is meant for wide gaps. In our tests, those that it put under 5 eV were 0.5 eV too wide on average, though ZnO's and AgCl's were a little too narrow."]}, "run_times": {"this_calculation": ["r²SCAN single point, 3 runs (20 atoms): from 40 s (18 k-points, spin-polarised) to 58 s (8 k-points) on 4 vCPUs, summing to 2.3 min.", "r²SCAN single point (20 atoms, 64 k-points): 14 s on 16 vCPUs (AMD EPYC).", "r²SCAN relaxation, 4 runs (20 atoms): from 8 s (18 k-points, 2 steps) to 60 s (24 k-points, 8 steps) on 16 vCPUs, summing to 1.8 min.", "PBE0 relaxation (20 atoms, 8 k-points, 5 steps): 94 s on 32 vCPUs (AMD EPYC).", "r²SCAN single point with band energies (20 atoms, 24 k-points, bands at 52 k-points): 68 s on 16 vCPUs (Intel Xeon).", "r²SCAN single point with band energies (20 atoms, 24 k-points, bands at 4 k-points): 97 s on 4 vCPUs (Intel Xeon).", "PBE0 single point (20 atoms, 8 k-points): 45 s on 32 vCPUs (Intel Xeon).", "Together these used 2.3 vCPU-hours."]}}